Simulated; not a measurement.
{"subject": "A step of wet etching: the Cd–Se bond of Cd(OH)(H₂O)₂–SeH, attacked in water by HBr, with 3 further water molecules", "context": "The cluster is a free molecule that stands for one site of CdSe, with no lattice to hold it. A metal starts with at most four neighbours here, fewer than it has in many solids, and so may react far more easily than its film. Its levels include its uptake of water, which is taken to be fast, so they aren't like for like with a nonmetal's. It can take up only the case's own few waters, which it shares with any second metal, so it may still have too few. The etchant is met in hydrobromic acid. Clusters and etchants are crossed systematically, so this needn't be a workable etch, and one step's rate isn't a film's etch rate.", "cluster_smiles": "[OH][Cd:1](<-[OH2])(<-[OH2])[SeH:2]", "etchant_smiles": "[BrH:3]", "numbered_atoms": "1 is the centre, 2 leaves it, and 3 or an atom like it attacks. Protons on N, O, S and halogens are free to move, so the names are of the starting forms.", "total_charge": 0, "method": {"search": "A learned potential (OrbMol-v2), with a correction for the solvent that we fitted to DFT, searched at random for the complexes, intermediates and saddles, with protons passing directly or by way of the other molecules. It kept only paths on which the named etchant breaks the named bond, though a water may bind the centre too, and which leave the cluster's other bonds whole. So an attack by another of the molecules, on another bond or on a capping group may be faster. Most of that search ran on a quicker network that we taught to copy the potential, which then refined the lowest. A second search tried more of the waters on each metal, and other ways of sharing them and their protons, at the minima and saddles of the likelier paths, and a third did so again at those that then seemed to decide the barrier. DFT converged those that seemed clearly lower, and ωB97M-V chose among them. B3LYP-D4 binds each of a metal's ligands about 10 kJ/mol more weakly than ωB97M-V. That, and its liking for H₃O⁺, were then allowed for in choosing those forms, the paths and the side wells. All structures are closed shells, so no path by way of radicals, or of the solid's own electrons and holes, was searched.", "structures_and_vibrations": "B3LYP-D4 in PySCF, in a C-PCM continuum of water with SMD's radii (but at least 2 Å for metals), then converged the lowest candidates, followed each saddle downhill to both its ends by relaxations in short steps, and gave the vibrations, by differences of its forces. Its basis is def2-SVP on H to F, and def2-TZVP on heavier atoms without the main groups' f functions, with diffuse functions on N, chalcogens and halogens. Every structure, vibration and energy here is from DFT or beyond. ", "energies": "Final energies are single points by PySCF, in the def2-TZVPD basis with density fitting, in SMD's continuum of water at 25 °C, with SMD18's radii for Br and I and at least 2 Å for each metal. Elements past Kr have def2's scalar-relativistic core potentials, and there is no other relativity, no spin–orbit coupling and no counterpoise correction. The second continuum is C-PCM, with 1.2 times the van der Waals radii (1.32 Å for H, and at least 2.4 Å for metals) and no surface tensions. The values in a vacuum are on the same structures. There most ions with two or more negative charges don't bind their last electrons, which only the basis holds in. CCSD(T) is a composite estimate of its basis limit in a vacuum, with ωB97M-V's solvation energy added: Hartree–Fock in quadruple zeta, MP2's correlation extrapolated from triple and quadruple zeta (both by PySCF), and Psi4's DLPNO-CCSD(T) less its local MP2 in triple zeta, with its normal cut-offs, but for a tight one on pairs and looser ones on triples. The bases are jun-cc-pV(n+d)Z for H, B to F and Al to Cl, cc-pwCVnZ for the d block, and aug-cc-pwCVnZ less its highest diffuse shell for the heavier p block, with core potentials from Cu on. The d block's outer cores and the heavier p block's d shells are correlated, and other cores are frozen. On 14 small reactions of ours, the local approximation was 0.014 eV (0.6% of their mean size) from canonical CCSD(T) on average, and at most 0.04 eV (3%), and bound every complex a little too weakly.", "charges_and_bond_orders": "Charges, Wiberg's bond orders (both in intrinsic atomic orbitals) and frontier levels are ωB97M-V's in SMD. Atoms are numbered by their lines in that point's own structure, and angles are in degrees.", "free_energies": "A free energy adds to each method's energy the zero-point and thermal terms of a rigid rotor and harmonic oscillator, with Grimme's free-rotor entropy for soft modes, at 1 mol/L. Each state is the lowest arrangement that was found for it, with no symmetry number or entropy of conformers, so values are for one bond. Changes of conformer and of hydrogen bonds, the moves of protons away from an intermediate's centre or within the reactants' and products' complexes, and a metal's uptake of water are all taken to be fast.", "barriers_and_rates": "The barrier is the largest rise in free energy along the path, from the separate reactants, their complex, or any intermediate that is reached before that rise's top. B3LYP-D4, with estimated thermal terms, judges which minima off the path are so reached. But where such a minimum seemed deep enough to raise the barrier, and its way in lay within about 30 kJ/mol of that top, ωB97M-V at 25 °C settles it for all methods. Every method's barrier is along the path that is lowest by ωB97M-V, which needn't be its own lowest. Rates are Eyring's, with no tunnelling or recrossing. The continuum is that of pure water at 25 °C at every temperature, which is a rough stand-in for a hot or concentrated bath, and its own entropy is counted in the energy. Bringing molecules together costs a gas's entropy here, so a barrier from the separate reactants probably grows too fast with temperature, by roughly 15 kJ/mol in 100 K, and these rates give no reliable activation energy."}, "known_errors": "These calculations missed their check against measurements, in every method. On 31 measured rates of molecules in water, ωB97M-V's barriers are 13 kJ/mol (17%) off on average, which is over a hundredfold in rate. It orders 49 of 53 clearly different pairs of molecules' rates rightly, but its differences are about as far off as the measured ones are large. Against 19 etch rates of Si, Ge and their compounds, each taken as one site's barrier, it's 27 kJ/mol (30%) off, and orders only 16 of 21 clear pairs rightly, so it doesn't predict selectivities. Its 22 activation energies are 30 kJ/mol (51%) too low on average. No molecule tested an oxidation, fluoride's attack on Si, or any bond of Si or Ge but Si–O, and nothing tested HfO₂, ZrO₂, a low-k film or any III–V compound but AlN. For metals, ωB97M-V's barriers are 15 kJ/mol (29%) too low on average for eight exchanges on dissolved Al and Ga. Against nine etch rates of metals' oxides they are 44 (54%) too low, and order only 8 of 14 clear pairs rightly. In our own tests, three new searches in place of the one, with an earlier and less thorough way of following them up, moved 102 barriers by 4 kJ/mol (6%) on average, 13 of them by over 10, and by at most 26. Converging and vibrating the structures again in a triple-zeta basis on every atom moved 21 smaller cases' barriers by 1.2 kJ/mol (1.4%) on average, and by at most 4. The forces leave out the grid's response. Adding it, on a finer grid, moved 34 structures' free energies by 0.3 kJ/mol on average (0.4% of a typical barrier), and by at most 3.", "separate_reactants": {"about": "The zero of every level is the cluster alone at 1 mol/L, and the etchant together with its waters at 1 mol/L, each in the continuum. That leaves out the coming together of Br⁻ and H₃O⁺ from a dilute bath, whose free energy is +25 kJ/mol by ωB97M-V at 1 mol/L, from three waters round each. Its metal has taken up no more water there, so the other levels include any that it then binds.", "cluster": {"centre": "Cd2", "centre's_charge": 1.43, "centre's_neighbours": [{"atoms": "Cd2–Se5", "group": "SeH, which leaves", "length_ang": 2.551, "bond_order": 0.45, "charge": -0.75}, {"atoms": "Cd2–O1", "group": "OH", "length_ang": 2.111, "bond_order": 0.25, "charge": -1.2, "hydrogen_bonds_accepted": 0, "angle_from_the_leaving_atom": 150}, {"atoms": "Cd2–O3", "group": "OH₂", "length_ang": 2.425, "bond_order": 0.06, "charge": -0.81, "hydrogen_bonds_accepted": 0, "angle_from_the_leaving_atom": 106}, {"atoms": "Cd2–O4", "group": "OH₂", "length_ang": 2.416, "bond_order": 0.06, "charge": -0.81, "hydrogen_bonds_accepted": 0, "angle_from_the_leaving_atom": 107}], "highest_filled_eV": -8.669, "lowest_empty_eV": 0.51, "imaginary_modes_counted_as_real_per_cm": ["85i", "64i"]}, "etchant_with_its_waters": {"molecules": "Br⁻ + H₃O⁺ + 2 H₂O", "highest_filled_eV": -9.061}}, "mechanism": "binding first: the metal takes a new group, beside its waters or in place of one, and the bond breaks afterwards", "lowest_path_found": [{"point": "the reactants' complex", "molecules": "CdSeH₉O₄⁺ + Br⁻ + 2 H₂O", "free_energy_at_25_C_kJ_per_mol": {"ωB97M-V": -75.4, "PBE0-D3(BJ)": -69.7, "r²SCAN-D4": -69.9, "LC-ωPBE-D3(BJ)": -69.4, "ωB97M-V in C-PCM": -91.4}, "energy_without_thermal_terms_by_ωB97M-V_kJ_per_mol": -148.3, "centre": "Cd2", "centre's_charge": 1.47, "centre's_neighbours": [{"atoms": "Cd2–Se5", "group": "SeH, which leaves", "length_ang": 2.572, "bond_order": 0.43, "charge": -0.77}, {"atoms": "Cd2–O1", "group": "OH₂", "length_ang": 2.433, "bond_order": 0.07, "charge": -0.83, "hydrogen_bonds_accepted": 0, "angle_from_the_leaving_atom": 101}, {"atoms": "Cd2–O3", "group": "OH₂", "length_ang": 2.417, "bond_order": 0.08, "charge": -0.82, "hydrogen_bonds_accepted": 0, "angle_from_the_leaving_atom": 103}, {"atoms": "Cd2–O4", "group": "OH₂", "length_ang": 2.326, "bond_order": 0.1, "charge": -0.83, "hydrogen_bonds_accepted": 0, "angle_from_the_leaving_atom": 129}, {"atoms": "Cd2–O8", "group": "OH₂", "length_ang": 2.327, "bond_order": 0.1, "charge": -0.83, "hydrogen_bonds_accepted": 0, "angle_from_the_leaving_atom": 129}]}, {"point": "saddle 1", "what": "Between the two ends of its descents, Cd2–Br6 forms.", "unstable_mode_per_cm": "52i", "that_mode_mostly_changes": ["Cd2–Br6"], "free_energy_at_25_C_kJ_per_mol": {"ωB97M-V": -69.3, "PBE0-D3(BJ)": -60.3, "r²SCAN-D4": -61.5, "LC-ωPBE-D3(BJ)": -62.6, "ωB97M-V in C-PCM": -89.8}, "energy_without_thermal_terms_by_ωB97M-V_kJ_per_mol": -137.1, "centre": "Cd2", "centre's_charge": 1.46, "centre's_neighbours": [{"atoms": "Cd2–Se5", "group": "SeH, which leaves", "length_ang": 2.598, "bond_order": 0.39, "charge": -0.73}, {"atoms": "Cd2–O1", "group": "OH₂", "length_ang": 2.394, "bond_order": 0.09, "charge": -0.83, "hydrogen_bonds_accepted": 0, "angle_from_the_leaving_atom": 109}, {"atoms": "Cd2–O4", "group": "OH₂", "length_ang": 2.388, "bond_order": 0.09, "charge": -0.83, "hydrogen_bonds_accepted": 0, "angle_from_the_leaving_atom": 109}, {"atoms": "Cd2–Br6", "group": "Br", "length_ang": 3.208, "bond_order": 0.07, "charge": -0.81, "hydrogen_bonds_accepted": 4, "angle_from_the_leaving_atom": 177}, {"atoms": "Cd2–O7", "group": "OH₂", "length_ang": 2.403, "bond_order": 0.08, "charge": -0.81, "hydrogen_bonds_accepted": 0, "angle_from_the_leaving_atom": 107}, {"atoms": "Cd2–O8", "group": "OH₂", "length_ang": 2.408, "bond_order": 0.08, "charge": -0.81, "hydrogen_bonds_accepted": 0, "angle_from_the_leaving_atom": 107}]}, {"point": "intermediate 1", "what": "an intermediate with the bond whole, and a new group other than water on the metal", "molecules": "CdSeH₅O₂Br + 4 H₂O", "free_energy_at_25_C_kJ_per_mol": {"ωB97M-V": -93.6, "PBE0-D3(BJ)": -95.2, "r²SCAN-D4": -88.9, "LC-ωPBE-D3(BJ)": -89.5, "ωB97M-V in C-PCM": -105.2}, "energy_without_thermal_terms_by_ωB97M-V_kJ_per_mol": -169.4, "centre": "Cd2", "centre's_charge": 1.39, "centre's_neighbours": [{"atoms": "Cd2–Se5", "group": "SeH, which leaves", "length_ang": 2.581, "bond_order": 0.4, "charge": -0.72}, {"atoms": "Cd2–O1", "group": "OH₂", "length_ang": 2.351, "bond_order": 0.09, "charge": -0.85, "hydrogen_bonds_accepted": 0, "angle_from_the_leaving_atom": 107}, {"atoms": "Cd2–O3", "group": "OH₂", "length_ang": 2.338, "bond_order": 0.09, "charge": -0.85, "hydrogen_bonds_accepted": 0, "angle_from_the_leaving_atom": 106}, {"atoms": "Cd2–Br6", "group": "Br", "length_ang": 2.616, "bond_order": 0.27, "charge": -0.76, "hydrogen_bonds_accepted": 1, "angle_from_the_leaving_atom": 138}]}, {"point": "saddle 2", "what": "Between the two ends of its descents, Cd2–Se5 breaks.", "unstable_mode_per_cm": "49i", "that_mode_mostly_changes": ["Cd2–Se5"], "free_energy_at_25_C_kJ_per_mol": {"ωB97M-V": -45.1, "PBE0-D3(BJ)": -35.4, "r²SCAN-D4": -38.4, "LC-ωPBE-D3(BJ)": -39.2, "ωB97M-V in C-PCM": -54.1}, "energy_without_thermal_terms_by_ωB97M-V_kJ_per_mol": -115.3, "centre": "Cd2", "centre's_charge": 1.51, "centre's_neighbours": [{"atoms": "Cd2–Se5", "group": "SeH, which leaves", "length_ang": 3.642, "bond_order": 0.04, "charge": -0.83}, {"atoms": "Cd2–O1", "group": "OH₂", "length_ang": 2.349, "bond_order": 0.1, "charge": -0.82, "hydrogen_bonds_accepted": 0, "angle_from_the_leaving_atom": 62}, {"atoms": "Cd2–O3", "group": "OH₂", "length_ang": 2.321, "bond_order": 0.12, "charge": -0.84, "hydrogen_bonds_accepted": 0, "angle_from_the_leaving_atom": 83}, {"atoms": "Cd2–O4", "group": "OH₂", "length_ang": 2.364, "bond_order": 0.1, "charge": -0.82, "hydrogen_bonds_accepted": 0, "angle_from_the_leaving_atom": 77}, {"atoms": "Cd2–Br6", "group": "Br", "length_ang": 2.611, "bond_order": 0.28, "charge": -0.81, "hydrogen_bonds_accepted": 0, "angle_from_the_leaving_atom": 168}, {"atoms": "Cd2–O7", "group": "OH₂", "length_ang": 2.365, "bond_order": 0.1, "charge": -0.82, "hydrogen_bonds_accepted": 0, "angle_from_the_leaving_atom": 79}], "other_imaginary_modes_counted_as_real_per_cm": ["62i"]}, {"point": "the products' complex", "molecules": "CdH₁₀O₅Br⁺ + SeH⁻ + H₂O", "free_energy_at_25_C_kJ_per_mol": {"ωB97M-V": -52.7, "PBE0-D3(BJ)": -38.2, "r²SCAN-D4": -44.4, "LC-ωPBE-D3(BJ)": -45.7, "ωB97M-V in C-PCM": -62.6}, "energy_without_thermal_terms_by_ωB97M-V_kJ_per_mol": -118.0, "centre": "Cd2", "centre's_charge": 1.52, "centre's_neighbours": [{"atoms": "Cd2–Se5", "group": "SeH, which leaves", "length_ang": 4.417, "bond_order": 0, "charge": -0.84}, {"atoms": "Cd2–O1", "group": "OH₂", "length_ang": 2.37, "bond_order": 0.09, "charge": -0.82, "hydrogen_bonds_accepted": 0}, {"atoms": "Cd2–O3", "group": "OH₂", "length_ang": 2.392, "bond_order": 0.09, "charge": -0.82, "hydrogen_bonds_accepted": 0}, {"atoms": "Cd2–O4", "group": "OH₂", "length_ang": 2.39, "bond_order": 0.09, "charge": -0.82, "hydrogen_bonds_accepted": 0}, {"atoms": "Cd2–Br6", "group": "Br", "length_ang": 2.627, "bond_order": 0.28, "charge": -0.8, "hydrogen_bonds_accepted": 0}, {"atoms": "Cd2–O7", "group": "OH₂", "length_ang": 2.378, "bond_order": 0.09, "charge": -0.82, "hydrogen_bonds_accepted": 0}, {"atoms": "Cd2–O9", "group": "OH₂", "length_ang": 2.402, "bond_order": 0.08, "charge": -0.81, "hydrogen_bonds_accepted": 0}]}], "barrier": {"at_25_C_kJ_per_mol": {"ωB97M-V": 48.5, "PBE0-D3(BJ)": 59.8, "r²SCAN-D4": 50.6, "LC-ωPBE-D3(BJ)": 50.3, "ωB97M-V in C-PCM": 51.1}, "range_over_the_methods_kJ_per_mol": 11.3, "that_range_as_percent_of_ωB97M-V's_barrier": 23, "by_ωB97M-V_it_runs": "from intermediate 1 to saddle 2", "its_parts_by_ωB97M-V_kJ_per_mol": {"energy_in_a_vacuum": 115.3, "the_continuum": -61.2, "zero_point_energy": -5.0, "thermal_enthalpy": 0.6, "minus_T_times_entropy": -1.2}, "the_same_rise_by_the_structures'_B3LYP-D4_kJ_per_mol": 60.8}, "rates": [{"celsius": 25, "barrier_by_ωB97M-V_kJ_per_mol": 48.5, "log10_of_the_rate_per_second_with_1_mol_per_L_of_etchant_with_its_parts_together": {"ωB97M-V": 4.3, "PBE0-D3(BJ)": 2.3, "r²SCAN-D4": 3.9, "LC-ωPBE-D3(BJ)": 4.0, "ωB97M-V in C-PCM": 3.8}}, {"celsius": 80, "barrier_by_ωB97M-V_kJ_per_mol": 48.4, "log10_of_the_rate_per_second_with_1_mol_per_L_of_etchant_with_its_parts_together": {"ωB97M-V": 5.7, "PBE0-D3(BJ)": 4.0, "r²SCAN-D4": 5.4, "LC-ωPBE-D3(BJ)": 5.4, "ωB97M-V in C-PCM": 5.3}}], "net_reaction": {"about": "That bond's reaction with the neutral reagent, between separate molecules in the continuum with no explicit water, each at 1 mol/L but for water, which is pure. Against eight measured equilibria, ωB97M-V's net reactions are 28 kJ/mol (109%) too favourable for the four in which HF replaces a borate's OH, and 6 (47%) off on average for the rest.", "smiles": "Br + [OH][Cd](<-[OH2])(<-[OH2])[SeH] >> [OH][Cd](<-[OH2])(<-[OH2])[Br] + [SeH2]", "free_energy_at_25_C_kJ_per_mol": {"ωB97M-V": -48.2, "PBE0-D3(BJ)": -44.0, "r²SCAN-D4": -45.4, "LC-ωPBE-D3(BJ)": -46.6, "CCSD(T)": -46.8, "ωB97M-V in C-PCM": -44.1}, "energy_without_thermal_terms_by_ωB97M-V_kJ_per_mol": -48.5}, "starts_in_the_search": 11205, "series": ["Cd(OH)(H₂O)₂ bound to a chalcogen, in which what changes is the group that leaves", "Cd(OH)(H₂O)₂–SeH with each etchant"], "structures_ang": {"the separate cluster": ["O -1.978 -0.094 1.441", "Cd -0.299 -0.751 0.345", "O 1.043 1.238 0.693", "O -1.027 0.287 -1.712", "Se 1.343 -2.600 -0.281", "H -2.199 -0.763 2.105", "H 0.652 1.797 1.385", "H 1.923 1.005 1.032", "H -1.322 1.201 -1.564", "H -0.291 0.363 -2.340", "H 2.155 -1.682 -1.102"], "the reactants' complex": ["O -0.481 2.394 0.797", "Cd -1.112 0.078 1.190", "O -1.255 -2.280 0.675", "O 1.190 -0.262 1.184", "Se -2.714 0.331 3.186", "Br 1.670 -2.975 -0.700", "O 0.788 -0.241 -2.325", "O -1.585 0.215 -1.084", "O 1.747 1.708 -0.656", "H 0.842 -0.323 -3.290", "H -0.420 -2.588 0.251", "H -1.324 -2.792 1.497", "H 1.413 -1.096 0.711", "H 1.568 0.453 0.619", "H -3.018 -1.111 3.233", "H 2.577 2.144 -0.898", "H -1.869 1.115 -1.311", "H 1.510 1.108 -1.402", "H -0.224 2.826 1.627", "H 1.106 -1.102 -1.962", "H -0.756 0.062 -1.607", "H 0.347 2.335 0.264"], "saddle 1": ["O -0.497 0.633 -1.544", "Cd 0.695 -0.742 0.011", "O -3.206 0.066 1.570", "O 0.725 1.225 1.365", "Se -0.964 -2.453 1.046", "Br 2.858 1.237 -1.292", "O 2.832 -1.121 1.042", "O 1.670 -1.795 -1.923", "O -1.721 2.033 0.458", "H 0.226 1.179 -1.902", "H -4.011 -0.163 1.081", "H -2.601 -0.699 1.425", "H 1.410 1.751 0.914", "H -0.130 1.667 1.138", "H -1.540 -2.805 -0.265", "H -2.356 1.388 0.868", "H 3.387 -0.517 0.511", "H 3.170 -2.011 0.852", "H -1.012 1.240 -0.959", "H 2.215 -1.057 -2.259", "H 1.006 -1.957 -2.613", "H -2.153 2.900 0.474"], "intermediate 1": ["O -0.330 -0.773 -1.448", "Cd -1.765 0.695 -0.302", "O -0.276 1.191 1.431", "O 1.418 2.700 -0.187", "Se -3.646 -0.724 0.752", "Br -1.565 2.809 -1.830", "O -0.859 -2.721 0.451", "O 2.165 0.103 -0.742", "O 1.156 -1.126 1.601", "H -0.427 -1.603 -0.929", "H 0.222 0.348 1.603", "H 2.942 0.007 -1.313", "H 1.661 -0.846 0.809", "H 0.714 2.986 -0.803", "H -4.194 -1.123 -0.557", "H 0.600 -0.477 -1.286", "H -0.978 -3.683 0.421", "H -1.746 -2.343 0.642", "H 2.045 1.070 -0.597", "H 1.966 3.484 -0.027", "H 0.502 -1.774 1.260", "H 0.395 1.801 1.052"], "saddle 2": ["O 2.883 0.070 0.333", "Cd 0.747 0.631 1.131", "O -1.531 0.328 0.803", "O 0.676 2.156 -0.674", "Se 0.977 -1.541 -1.784", "Br 1.110 2.210 3.178", "O 0.725 -1.504 2.150", "O -1.834 1.599 -1.636", "O -1.262 -2.388 0.500", "H 2.576 -0.430 -0.467", "H -1.772 0.739 -0.059", "H -1.660 -0.641 0.685", "H -0.194 2.038 -1.125", "H -1.797 -3.186 0.374", "H 0.252 -0.388 -2.348", "H 3.350 0.850 -0.010", "H -0.011 -1.995 1.711", "H 0.475 -1.439 3.085", "H -1.860 1.015 -2.411", "H -2.498 2.286 -1.806", "H -0.688 -2.299 -0.303", "H 1.340 1.887 -1.329"], "the products' complex": ["O 0.945 -0.892 -0.212", "Cd -0.010 1.271 -0.056", "O -2.003 -0.027 -0.315", "O 0.387 1.099 -2.407", "Se -1.096 -1.867 -2.969", "Br -1.028 3.692 0.009", "O -0.053 0.821 2.279", "O 0.071 -1.924 2.204", "O 2.294 1.908 0.176", "H 0.669 -1.393 0.589", "H -2.754 0.507 -0.618", "H -1.811 -0.648 -1.064", "H -0.127 1.749 -2.912", "H 2.841 1.118 0.316", "H -0.205 -2.914 -2.433", "H 0.477 -1.317 -0.959", "H -0.068 -0.159 2.388", "H -0.874 1.142 2.683", "H 0.656 -2.415 2.803", "H -0.765 -2.419 2.199", "H 2.436 2.452 0.968", "H 0.019 0.218 -2.671"]}, "run_times": ["search by a learned potential (OrbMol-v2) plus a model of solvation, 7 runs (11 to 22 atoms): 93 to 1,266 s each on 16 vCPUs (AMD EPYC, Intel Xeon).", "convergence of saddles, with the descents to their ends, by B3LYP-D4 in C-PCM water, in PySCF, 3 runs (22 atoms): 487 to 763 s each on 8 vCPUs (AMD EPYC, Intel Xeon).", "relaxation of the lowest candidates by B3LYP-D4 in C-PCM water, in PySCF, 5 runs (22 atoms): 308 to 465 s each on 8 vCPUs (AMD EPYC, Intel Xeon).", "vibrations by B3LYP-D4 in C-PCM water, in PySCF, 8 runs (22 atoms): 609 to 1,230 s each on 16 vCPUs (AMD EPYC, Intel Xeon).", "def2-TZVPD single points in PySCF, in four functionals in SMD water, and in ωB97M-V also in C-PCM and a vacuum, 13 runs (2 to 22 atoms): 16 to 853 s each on 4 vCPUs (AMD EPYC, Intel Xeon).", "relaxation of the lowest candidates by B3LYP-D4 in C-PCM water, in PySCF, 6 runs (2 to 11 atoms): 12 to 311 s each on 4 vCPUs (AMD EPYC).", "vibrations by B3LYP-D4 in C-PCM water, in PySCF, 5 runs (2 to 11 atoms): 7 to 289 s each on 4 vCPUs (AMD EPYC, Intel Xeon).", "search by a learned potential (OrbMol-v2) plus a model of solvation, 3 runs (2 to 10 atoms): 13 to 234 s each on 4 vCPUs (AMD EPYC)."]}